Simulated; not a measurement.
{"material": "ZrOs₂ on AlN(10-10)", "family": "contacts to nitride semiconductors", "design": {"semiconductor": "AlN", "face": "(10-10)", "contact": "ZrOs2"}, "name": "ZrOs₂ on AlN(10-10)", "semiconductor": "AlN", "semiconductor_face": "(10-10)", "contact": "ZrOs2", "contact_structure": "relaxed from COD 1539255", "contact_space_group": "P6_3/mmc", "spin": "none, so any magnetic order is left out", "terminating_element": null, "segregated_element": null, "method": "Periodic cells of alternating semiconductor and contact, each with two interfaces and its own orientation of the contact, which takes the strain. The learned potential PET-MAD chose each cell's endings and arrangement. Our DFT code then relaxed all but the semiconductor's middle in r²SCAN (PAW, 480 eV). A barrier joins r²SCAN's Fermi level to the bulk's HSE06 band edges through the electrostatic potential in that middle, with spin–orbit coupling in the valence edge. It and the interface energy are means of the cell's two interfaces. The interface energy is against the bulk semiconductor and the strained contact, whose strain energy is the learned potential's, at the chemical potentials given, which are in the middle of any range that is left free, and against the pure element for any added atoms. That with no reservoir has each cell at the potentials that favour it least, of those that the two crystals allow. A relaxation has settled once its forces are under 0.12 eV/Å and the next step promises under 0.03 eV, or once they are under 0.35 eV/Å and two steps have gained under 0.03 eV.", "check_against_measurements": {"summary": "This method failed its comparison with measurements on such contacts. Against published electron barriers of 13 contacts on GaN and AlN, it was 1.16 eV off (root mean square), though studies of n-type and p-type layers differ by more than that among themselves. Within one study, the difference between two contacts was 1.00 eV off, which is worse than the 0.42 eV of predicting none. AlGaN₂, BN, most compounds and interface energies are unchecked. That comparison came before the search was made to favour stoichiometric faces, and a rerun of most of its cases was still worse than predicting none. The calculated gaps of GaN and AlN are 3.15 and 5.61 eV, against a measured 3.43 (Liu et al., MRS Proceedings) and 6.02 (Physical Review B 82, 075208, 2010). So these values are this method's, and aren't known to be a real contact's.", "properties": {}}, "notes": ["every interface is clean and at 0 K; the search lets the outer 3 to 4 Å of each crystal mix, which for a reactive metal can take up most or all of the contact, as that may be only 11 Å thick", "the search is short and can miss the lowest arrangement, and the barriers have no image lowering or band bending", "the k-mesh is shifted to leave out the zone's centre, so states at a band's very edge aren't sampled; a negative barrier means that the Fermi level lies in the band, and its size is rough", "VASP supplied the band edges' small steps from the k-mesh to the true extrema, and the spin–orbit shift", "in choosing the cells, any more or less N than a stoichiometric face has was priced at whichever end of the semiconductor's range of chemical potentials favours it least"], "caution": "Some of these results are doubtful; see the notes after them.", "electron_barrier_eV": 2.65, "hole_barrier_eV": 2.96, "hse06_band_gap_eV": 5.61, "interface_energy_J_per_m2": 2.04, "interface_energy_with_no_reservoir_J_per_m2": 2.37, "values_are": "means over the cells", "cells_without_a_result": 0, "barrier_standard_error_eV": 0.27, "barrier_standard_error_is": "from the 0.27 eV by which such a contact's cells usually scatter", "chemical_potentials_against_the_elements_eV": {"Al": -1.63, "N": -1.63, "Zr": -0.65, "Os": -0.32}, "cells": [{"contact_face": "(0001)", "contact_strains_percent": [3.5, -4.3], "area_angstrom2": 46.3, "formula": "Al54N54Os26Zr16", "electron_barrier_eV": 2.65, "hole_barrier_eV": 2.96, "interface_energy_J_per_m2": 2.04, "k_mesh": [6, 4, 1], "largest_force_eV_per_angstrom": 0.072, "relaxation_settled": true, "thickest_mixed_layer_angstrom": 2.2, "contact_atoms": 42, "contact_atoms_over_3.6_angstrom_from_the_semiconductors": 27, "structure_from_the_learned_potential": {"lattice_angstrom": [[0.0, 4.974, 0.0], [-9.318, 0.0, 0.0], [-1.486, 1.958, 40.049]], "species": ["Os", "Os", "Os", "Os", "Os", "Os", "Zr", "Zr", "Os", "Os", "Zr", "Zr", "N", "Al", "N", "Al", "Al", "N", "N", "Al", "Al", "N", "Al", "N", "Al", "N", "Al", "N", "N", "Al", "N", "N", "N", "Al", "Al", "Al", "Al", "N", "Al", "N", "Al", "N", "Al", "N", "Al", "N", "Al", "N", "Al", "N", "Al", "N", "Al", "N", "Al", "N", "Al", "N", "Al", "N", "Al", "N", "Al", "N", "Al", "N", "Al", "N", "Al", "N", "Al", "N", "Al", "N", "Al", "N", "Al", "N", "Al", "N", "Al", "N", "Al", "N", "Al", "N", "Al", "N", "Al", "N", "Al", "N", "Al", "N", "Al", "N", "Al", "Al", "N", "N", "Al", "N", "Al", "N", "N", "Al", "Al", "N", "N", "Al", "Al", "N", "N", "Al", "N", "N", "Al", "N", "Al", "Zr", "Zr", "Os", "Zr", "Os", "Al", "Zr", "Os", "Os", "Os", "Os", "Os", "Os", "Zr", "Zr", "Os", "Os", "Zr", "Zr", "Os", "Os", "Os", "Os", "Os", "Os", "Zr", "Zr", "Os", "Os", "Zr", "Zr"], "cartesian_positions_angstrom": [[-0.734, 4.546, -15.674], [-0.728, 2.122, -15.666], [-7.744, 3.346, -15.649], [-5.382, 2.126, -15.58], [-5.352, 4.659, -15.568], [-3.09, 0.896, -15.553], [-7.71, 0.782, -14.148], [-3.039, 3.437, -13.862], [-1.416, 0.721, -13.476], [-6.257, 3.444, -13.41], [-9.294, 3.153, -13.105], [-4.669, 1.164, -13.011], [-3.114, 3.024, -11.334], [-2.918, 4.883, -11.235], [-6.198, 3.01, -11.223], [-6.329, 4.864, -11.188], [-0.073, 0.146, -11.159], [-9.315, 3.194, -11.041], [-4.639, 0.589, -10.528], [-4.624, 2.521, -10.347], [-1.589, 2.494, -10.318], [-7.79, 0.617, -10.294], [-7.749, 2.494, -10.293], [-1.572, 0.63, -10.188], [-4.65, 4.986, -8.569], [-4.652, 3.084, -8.569], [-7.776, 4.975, -8.487], [-7.749, 3.083, -8.511], [-1.574, 3.084, -8.511], [-1.556, 4.971, -8.441], [-6.192, 0.597, -7.662], [-3.137, 0.599, -7.629], [-9.313, 0.601, -7.597], [-0.004, 2.499, -7.616], [-6.202, 2.498, -7.624], [-3.112, 2.496, -7.614], [-6.206, 0.015, -5.831], [-6.207, 3.087, -5.842], [-3.114, 0.012, -5.818], [-3.11, 3.088, -5.835], [0.002, 0.01, -5.805], [-0.0, 3.088, -5.831], [-7.765, 2.501, -4.931], [-7.765, 0.602, -4.931], [-4.659, 2.501, -4.931], [-4.659, 0.602, -4.931], [-1.553, 2.501, -4.931], [-1.553, 0.602, -4.931], [-4.659, 0.014, -3.138], [-4.659, 3.089, -3.138], [-1.553, 0.014, -3.138], [-1.553, 3.089, -3.138], [-7.765, 0.014, -3.138], [-7.765, 3.089, -3.138], [-6.212, 2.501, -2.242], [-6.212, 0.602, -2.242], [-3.106, 2.501, -2.242], [-3.106, 0.602, -2.242], [0.0, 2.501, -2.242], [0.0, 0.602, -2.242], [-3.106, 0.014, -0.448], [-3.106, 3.089, -0.448], [0.0, 0.014, -0.448], [0.0, 3.089, -0.448], [-6.212, 0.014, -0.448], [-6.212, 3.089, -0.448], [-4.659, 2.501, 0.448], [-4.659, 0.602, 0.448], [-1.553, 2.501, 0.448], [-1.553, 0.602, 0.448], [-7.765, 2.501, 0.448], [-7.765, 0.602, 0.448], [-1.553, 0.014, 2.242], [-1.553, 3.089, 2.242], [-7.765, 0.014, 2.242], [-7.765, 3.089, 2.242], [-4.659, 0.014, 2.242], [-4.659, 3.089, 2.242], [-3.106, 2.501, 3.138], [-3.106, 0.602, 3.138], [0.0, 2.501, 3.138], [0.0, 0.602, 3.138], [-6.212, 2.501, 3.138], [-6.212, 0.602, 3.138], [0.0, 0.014, 4.931], [0.0, 3.089, 4.931], [-6.212, 0.014, 4.931], [-6.212, 3.089, 4.931], [-3.106, 0.014, 4.931], [-3.106, 3.089, 4.931], [-1.552, 2.5, 5.811], [-1.553, 0.604, 5.831], [-7.763, 2.504, 5.832], [-7.761, 0.601, 5.847], [-4.661, 2.499, 5.813], [-4.663, 0.602, 5.835], [-1.557, 4.988, 7.612], [-4.662, 4.983, 7.618], [-1.551, 3.092, 7.604], [-4.67, 3.088, 7.607], [-7.749, 4.988, 7.633], [-7.759, 3.086, 7.658], [-3.11, 2.496, 8.47], [-3.115, 0.604, 8.514], [-9.308, 0.607, 8.521], [-0.023, 2.501, 8.506], [-6.189, 2.494, 8.527], [-6.201, 0.595, 8.576], [-3.122, 3.118, 10.229], [-0.014, 5.01, 10.291], [-3.118, 4.993, 10.306], [-0.12, 3.114, 10.323], [-6.107, 3.092, 10.347], [-6.15, 5.004, 10.384], [-1.55, 0.65, 11.127], [-7.759, 0.466, 11.275], [-1.7, 2.558, 11.284], [-4.622, 0.606, 11.309], [-4.522, 2.521, 11.308], [-7.789, 2.629, 11.486], [-1.436, 0.311, 13.178], [-7.702, 0.249, 13.484], [-4.604, 0.404, 13.464], [-3.038, 2.885, 13.638], [-6.078, 2.91, 13.705], [-9.115, 2.803, 14.38], [-9.22, 0.331, 15.806], [-2.208, 1.552, 15.77], [-6.841, 1.567, 15.787], [-2.204, 4.118, 15.81], [-4.561, 2.823, 15.833], [-6.854, 4.053, 15.85], [-4.57, 0.345, 17.244], [-9.23, 2.826, 17.405], [-3.036, 2.831, 17.964], [-7.684, 0.351, 17.982], [-1.512, 0.346, 18.531], [-6.14, 2.828, 18.544], [-6.092, 0.342, 20.113], [-1.439, 2.825, 20.12], [-3.861, 1.546, 20.097], [-8.512, 4.045, 20.126], [-3.858, 4.108, 20.093], [-8.507, 1.627, 20.133], [-1.504, 0.334, 21.665], [-6.126, 2.84, 21.708], [-3.056, 2.822, 22.24], [-7.648, 0.359, 22.263], [-4.572, 0.35, 22.925], [-9.212, 2.823, 22.832]]}, "structure_relaxed_in_r2scan": {"lattice_angstrom": [[0.0, 4.974, 0.0], [-9.318, 0.0, 0.0], [-1.424, 2.163, 40.085]], "species": ["Os", "Os", "Os", "Os", "Os", "Os", "Zr", "Zr", "Os", "Os", "Zr", "Zr", "N", "Al", "N", "Al", "Al", "N", "N", "Al", "Al", "N", "Al", "N", "Al", "N", "Al", "N", "N", "Al", "N", "N", "N", "Al", "Al", "Al", "Al", "N", "Al", "N", "Al", "N", "Al", "N", "Al", "N", "Al", "N", "Al", "N", "Al", "N", "Al", "N", "Al", "N", "Al", "N", "Al", "N", "Al", "N", "Al", "N", "Al", "N", "Al", "N", "Al", "N", "Al", "N", "Al", "N", "Al", "N", "Al", "N", "Al", "N", "Al", "N", "Al", "N", "Al", "N", "Al", "N", "Al", "N", "Al", "N", "Al", "N", "Al", "N", "Al", "Al", "N", "N", "Al", "N", "Al", "N", "N", "Al", "Al", "N", "N", "Al", "Al", "N", "N", "Al", "N", "N", "Al", "N", "Al", "Zr", "Zr", "Os", "Zr", "Os", "Al", "Zr", "Os", "Os", "Os", "Os", "Os", "Os", "Zr", "Zr", "Os", "Os", "Zr", "Zr", "Os", "Os", "Os", "Os", "Os", "Os", "Zr", "Zr", "Os", "Os", "Zr", "Zr"], "cartesian_positions_angstrom": [[-0.763, 4.349, -15.708], [-0.714, 1.933, -15.71], [-7.759, 3.167, -15.66], [-5.421, 1.917, -15.611], [-5.379, 4.448, -15.634], [-3.101, 0.685, -15.582], [-7.729, 0.573, -14.195], [-2.975, 3.176, -13.53], [-1.45, 0.566, -13.511], [-6.26, 3.251, -13.403], [-9.274, 3.018, -13.095], [-4.679, 0.837, -13.224], [-3.07, 3.12, -11.286], [-2.881, 5.005, -11.223], [-6.232, 3.079, -11.172], [-6.367, 4.913, -11.212], [-0.085, 0.151, -11.198], [-9.307, 3.19, -11.039], [-4.642, 0.619, -10.563], [-4.638, 2.542, -10.42], [-1.566, 2.54, -10.279], [-7.81, 0.639, -10.28], [-7.751, 2.512, -10.278], [-1.544, 0.677, -10.14], [-4.65, 4.997, -8.614], [-4.646, 3.092, -8.593], [-7.78, 4.992, -8.5], [-7.756, 3.101, -8.486], [-1.563, 3.113, -8.475], [-1.549, 4.996, -8.426], [-6.185, 0.606, -7.67], [-3.146, 0.612, -7.628], [-9.306, 0.616, -7.577], [0.002, 2.511, -7.604], [-6.192, 2.51, -7.644], [-3.119, 2.511, -7.627], [-6.204, 0.019, -5.849], [-6.204, 3.089, -5.843], [-3.118, 0.017, -5.829], [-3.112, 3.091, -5.831], [0.004, 0.013, -5.804], [-0.0, 3.094, -5.814], [-7.765, 2.501, -4.931], [-7.765, 0.602, -4.931], [-4.659, 2.501, -4.931], [-4.659, 0.602, -4.931], [-1.553, 2.501, -4.931], [-1.553, 0.602, -4.931], [-4.659, 0.014, -3.138], [-4.659, 3.089, -3.138], [-1.553, 0.014, -3.138], [-1.553, 3.089, -3.138], [-7.765, 0.014, -3.138], [-7.765, 3.089, -3.138], [-6.212, 2.501, -2.242], [-6.212, 0.602, -2.242], [-3.106, 2.501, -2.242], [-3.106, 0.602, -2.242], [0.0, 2.501, -2.242], [0.0, 0.602, -2.242], [-3.106, 0.014, -0.448], [-3.106, 3.089, -0.448], [0.0, 0.014, -0.448], [0.0, 3.089, -0.448], [-6.212, 0.014, -0.448], [-6.212, 3.089, -0.448], [-4.659, 2.501, 0.448], [-4.659, 0.602, 0.448], [-1.553, 2.501, 0.448], [-1.553, 0.602, 0.448], [-7.765, 2.501, 0.448], [-7.765, 0.602, 0.448], [-1.553, 0.014, 2.242], [-1.553, 3.089, 2.242], [-7.765, 0.014, 2.242], [-7.765, 3.089, 2.242], [-4.659, 0.014, 2.242], [-4.659, 3.089, 2.242], [-3.106, 2.501, 3.138], [-3.106, 0.602, 3.138], [0.0, 2.501, 3.138], [0.0, 0.602, 3.138], [-6.212, 2.501, 3.138], [-6.212, 0.602, 3.138], [0.0, 0.014, 4.931], [0.0, 3.089, 4.931], [-6.212, 0.014, 4.931], [-6.212, 3.089, 4.931], [-3.106, 0.014, 4.931], [-3.106, 3.089, 4.931], [-1.553, 2.499, 5.814], [-1.553, 0.603, 5.825], [-7.763, 2.503, 5.842], [-7.761, 0.6, 5.844], [-4.662, 2.498, 5.819], [-4.662, 0.601, 5.831], [-1.56, 4.986, 7.618], [-4.663, 4.983, 7.626], [-1.554, 3.091, 7.594], [-4.673, 3.087, 7.602], [-7.75, 4.988, 7.644], [-7.76, 3.085, 7.659], [-3.112, 2.496, 8.473], [-3.114, 0.604, 8.511], [-9.314, 0.607, 8.512], [-0.028, 2.5, 8.511], [-6.188, 2.494, 8.543], [-6.201, 0.595, 8.57], [-3.126, 3.121, 10.21], [-0.026, 5.012, 10.296], [-3.125, 4.992, 10.32], [-0.135, 3.118, 10.304], [-6.101, 3.091, 10.352], [-6.147, 5.002, 10.391], [-1.554, 0.65, 11.138], [-7.77, 0.493, 11.245], [-1.712, 2.567, 11.297], [-4.626, 0.608, 11.305], [-4.51, 2.511, 11.305], [-7.809, 2.632, 11.465], [-1.439, 0.323, 13.197], [-7.722, 0.284, 13.422], [-4.587, 0.416, 13.53], [-3.072, 2.887, 13.638], [-6.069, 2.928, 13.679], [-9.104, 2.828, 14.408], [-9.19, 0.344, 15.797], [-2.172, 1.568, 15.797], [-6.839, 1.602, 15.762], [-2.172, 4.122, 15.821], [-4.529, 2.836, 15.803], [-6.842, 4.059, 15.81], [-4.618, 0.358, 17.181], [-9.228, 2.838, 17.45], [-3.068, 2.848, 17.953], [-7.695, 0.36, 17.955], [-1.536, 0.357, 18.521], [-6.118, 2.84, 18.555], [-6.073, 0.356, 20.114], [-1.425, 2.842, 20.116], [-3.834, 1.56, 20.108], [-8.487, 4.049, 20.123], [-3.833, 4.121, 20.112], [-8.484, 1.625, 20.135], [-1.498, 0.346, 21.665], [-6.082, 2.845, 21.714], [-3.042, 2.818, 22.262], [-7.627, 0.36, 22.268], [-4.576, 0.352, 23.032], [-9.207, 2.846, 22.809]]}}], "notes_on_the_results": {"notes": ["in its cell the two crystals have mixed, so the interface isn't abrupt: the barrier there is that of the mixed layer found, and not of the contact's own crystal and face, and the interface energy includes the heat of that reaction, as far as this thin cell and short search let it go", "the search could add or remove atoms at the chemical potentials given, as if from a reservoir, and the interface energy includes what that gained; had the two crystals been their only source, with pure elements left over, the same cells would give 2.37 J/m², or less if those elements reacted in turn"]}, "run_times": ["structure search with the learned potential PET-MAD (150 atoms): 737 s on 16 vCPUs (AMD EPYC).", "r²SCAN relaxation in our DFT code (150 atoms): 363 s on 16 vCPUs (Intel Xeon).", "r²SCAN single point in our DFT code (150 atoms): 934 s on 16 vCPUs (Intel Xeon)."]}